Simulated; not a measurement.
{"formula": "Ca4AuBiO", "space_group": "I4mm", "property": "Bader charges", "method": {"name": "r²SCAN+rVV10, with Bader's analysis of the density", "program": "our DFT code", "known_error": "In our tests on over 100 crystals, our DFT code's and VASP's mean charges of an element differed by 0.01 e in the median, and by about 0.3 e at most, in perchlorates, where our DFT code's match a calculation with all the electrons."}, "notes": ["A Bader charge is not an oxidation state: in a salt it's usually smaller, and in an alloy it also counts how the atoms share the space.", "Our own script averages the atoms' charges, and gives any maximum of the density on a bond between two like atoms of a non-metal or metalloid to those atoms.", "Electrons between the atoms, as in an electride, count as an atom's unless the density has a maximum there.", "The values leave out spin–orbit coupling."], "values": {"mean_charges_e": {"Ca": 1.39, "Au": -2.0, "Bi": -2.04, "O": -1.54}, "mean_basin_volumes_Å3": {"Ca": 14.7, "Au": 45.7, "Bi": 54.0, "O": 16.4}}, "structure": {"cell": {"a": 4.644, "c": 16.215}, "sites": [["Ca", "2a", 0, 0, 0], ["Ca", "2a", 0, 0, 0.3478], ["Ca", "4b", 0, 0.5, 0.1569], ["Au", "2a", 0, 0, 0.5294], ["Bi", "2a", 0, 0, 0.7993], ["O", "2a", 0, 0, 0.1445]], "relaxed_in": "r²SCAN+rVV10", "starting_structure": "a calculated one from the Alexandria database"}, "ground_state": {"method": "r²SCAN+rVV10", "program": "our DFT code", "energy_above_hull_meV_per_atom": 91, "magnetic_order": "none"}, "notes_on_the_results": {"notes": ["The remaining notes are on the crystal's structure and ground state.", "Spin–orbit coupling takes the ground state's density of states at the Fermi level from 0.24 to 0.30 per eV per atom."]}, "run_times": {"this_property": ["Our DFT code, r²SCAN+rVV10 single point with Bader charges (7 atoms, 512 k-points): 46 s on 4 vCPUs (Intel Xeon)."]}}